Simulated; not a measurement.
{"material": "amorphous SiO₂/largely crystalline HfO₂ with an oxide layer of 75% Hg and 25% Ta", "family": "dipole layers between amorphous silica and largely crystalline hafnia", "design": {"dopant": "Hg", "codopant": "Ta", "share": 25}, "added_cations_1e14_per_cm2": {"Hg": 5.44, "Ta": 1.81}, "method": "Learned potentials made this structure. NEP89 quenched the two films, and PET-MAD relaxed them, and then, with every mass set to 25 u, melted the middle of the stack at 5000 K, held it at 3200 K for 4.5 ps, cooled it to 1400 K in 9 ps and then to 100 K, and relaxed it. r²SCAN at 500 eV (PAW, Γ point, dipole correction) then relaxed it for up to 12 steps, towards 0.12 eV/Å. Atoms tagged 0 stayed where the potentials put them, and those tagged 2 moved as one body. The undoped stacks' and crystalline oxides' values were calculated beforehand in the DFT code, with the same PAW files. A threshold shift is the vacuum step of a blank, which is the same stack with a layer of HfO₂, less this stack's.", "check_against_measurements": "This method missed its check: for six elements, differences between mean shifts were 0.32 V off, where 0.25 was allowed and predicting no change gives 0.44. That supports a large change's direction, and not its size. The other quantities are unchecked. No measured shift was compared for Hg.", "limits": "There is no silicon channel, gate metal or fixed charge, and the layer was put at the interface by hand. The potentials have no explicit long-range electrostatics. PET-MAD's energies favour large dipoles more than r²SCAN's do, so it probably exaggerates differences between layers. The slab's free faces can set its gap. The melt's height is fixed by an assumed volume for each oxide, which the added thickness mostly repeats.", "note": "This is one small glass. Its step scatters from glass to glass by 0.6 to 1.2 V, depending on the layer, so only the mean of many is a prediction. A state's shares are as the DFT code divides it among the atoms, and another division would give other shares.", "zero_of_the_shifts": "The blank only adds HfO₂ to HfO₂, which should shift nothing, yet its vacuum step lies 0.26 ± 0.05 V from that of the stack with no layer, for an unknown cause. So the zero of these shifts is unsure by about that much, and those from the blank were mostly more negative than the measured ones.", "r2SCAN": {"vacuum_step_hafnia_less_silica_eV": -1.738, "slab_gap_eV": 2.803, "highest_filled_state_shares": {"O": 0.85, "Si": 0.0, "Hf": 0.04, "Hg": 0.11, "Ta": 0.0}, "lowest_empty_state_shares": {"O": 0.48, "Si": 0.03, "Hf": 0.04, "Hg": 0.44, "Ta": 0.0}, "threshold_shift_V": 0.443, "largest_force_left_eV_per_angstrom": 0.109, "dopants": {"Hg": {"effective_coordination_number": 2.91, "oxygen_bond_angstrom": 2.102, "share_of_its_oxygens_on_Si": 0.47, "share_of_its_oxygens_on_Hf": 0.53}, "Ta": {"effective_coordination_number": 5.26, "oxygen_bond_angstrom": 1.972, "share_of_its_oxygens_on_Si": 0.0, "share_of_its_oxygens_on_Hf": 0.92}}, "Si_O_Si_bridges": 42, "oxygens_on_one_Si": 12, "O_O_bonds": 0}, "structure_from_the_learned_potentials": {"cell_angstrom": [10.5, 10.5, 29.0], "elements": "O O Si O O O O Si O O O Si O O O Si O Si Si O O O O O O O Si O Si Si O O O Si O O Si O Si O Si O O O O Si O O Si O Si O O O O Si O O Si O O Si Si O O Si Si O Si Si O O O O Hf O O O O O O O O O Hf Hf O Hf Hf O O Hf O Hf O O O Hf O Hf Hf O O O O O O Hf Hf O O O Hf Hf O O Hf O Hf O O Hf O O O Hf O O O O Hf Hf O Hf O O O Hf O O O O Hf Hf O Hg O O Ta Ta O O Hg O Hg O O Hg O O Hg O Hg", "tags": "1000100110000110010010110010011010101111100110011111001110000100111100112212111222122212111221121121212122212211121212112222122111122211211121211111111111111111111", "positions_angstrom": [[6.514, 9.292, 9.702], [10.329, 9.98, 5.325], [3.38, 1.358, 6.028], [6.757, 5.049, 8.222], [0.925, 9.393, 9.711], [6.169, 8.656, 5.525], [4.841, 9.188, 7.707], [3.866, 8.375, 11.944], [6.902, 3.126, 10.188], [3.032, 5.545, 5.1], [8.821, 7.913, 5.401], [7.364, 7.682, 6.068], [7.902, 3.769, 6.253], [8.139, 7.255, 10.058], [2.776, 2.259, 10.04], [0.332, 0.782, 6.143], [10.494, 8.426, 7.433], [4.046, 2.093, 9.056], [10.331, 9.633, 8.522], [9.469, 2.91, 8.249], [9.224, 4.884, 10.246], [4.723, 3.605, 8.849], [5.452, 5.473, 10.505], [4.838, 0.743, 9.573], [10.488, 4.592, 6.545], [1.016, 7.548, 5.134], [10.121, 3.765, 9.49], [3.54, 8.05, 5.762], [9.413, 3.357, 6.688], [5.155, 5.971, 13.817], [1.553, 1.233, 12.128], [0.295, 0.471, 7.747], [0.147, 2.648, 10.529], [10.304, 8.426, 5.803], [4.351, 6.978, 12.756], [1.853, 0.997, 5.708], [0.843, 8.589, 11.124], [1.094, 2.41, 18.259], [8.188, 5.728, 13.713], [4.964, 4.411, 13.391], [1.667, 2.542, 11.179], [9.912, 2.078, 5.821], [6.963, 6.157, 5.765], [6.711, 6.384, 13.922], [0.916, 4.625, 9.018], [3.625, 4.202, 5.866], [1.872, 6.428, 7.265], [2.232, 8.266, 11.888], [7.733, 8.471, 9.112], [4.184, 8.703, 10.367], [6.05, 4.34, 9.522], [1.992, 3.916, 11.946], [3.558, 1.579, 7.635], [3.666, 2.724, 5.176], [0.884, 0.152, 14.369], [5.006, 9.637, 9.296], [4.426, 9.594, 12.853], [4.324, 0.111, 5.561], [2.386, 6.914, 5.782], [5.187, 4.408, 6.233], [7.48, 7.823, 7.668], [0.345, 0.448, 12.877], [4.714, 9.126, 6.106], [2.556, 3.998, 7.089], [10.476, 9.565, 12.114], [9.222, 6.402, 10.864], [4.522, 4.792, 16.417], [9.182, 6.144, 14.91], [6.7, 4.818, 6.61], [1.29, 4.928, 7.501], [0.148, 7.164, 10.788], [8.854, 9.648, 9.097], [6.353, 5.791, 23.836], [1.103, 8.545, 22.075], [9.595, 2.788, 17.816], [1.095, 5.817, 21.884], [0.608, 7.89, 16.627], [4.547, 6.046, 15.371], [9.834, 7.121, 20.183], [4.607, 8.546, 22.064], [4.606, 0.571, 21.878], [6.354, 0.54, 23.831], [2.764, 2.011, 20.12], [2.851, 5.792, 23.83], [9.856, 9.664, 22.373], [8.101, 1.828, 23.468], [2.875, 4.786, 20.134], [8.102, 7.076, 23.466], [10.194, 6.069, 16.569], [6.55, 7.167, 19.529], [2.894, 10.035, 20.207], [4.603, 1.829, 23.462], [4.602, 3.295, 22.073], [2.923, 9.012, 18.39], [6.257, 4.7, 20.122], [9.853, 8.229, 23.9], [3.128, 3.988, 16.455], [6.28, 3.386, 18.438], [6.351, 8.232, 23.887], [1.002, 6.057, 19.873], [4.603, 7.081, 23.457], [4.62, 5.12, 18.079], [6.351, 2.982, 23.897], [8.067, 9.836, 18.295], [1.099, 3.292, 22.072], [9.85, 5.787, 23.836], [8.109, 8.541, 22.075], [4.62, 6.283, 19.695], [9.848, 4.411, 22.366], [9.85, 2.98, 23.893], [1.102, 10.126, 18.247], [9.838, 10.074, 20.32], [8.017, 0.71, 19.807], [2.85, 4.413, 22.366], [2.585, 7.358, 19.608], [2.856, 8.231, 23.887], [8.24, 5.782, 19.698], [9.856, 0.539, 23.844], [0.494, 9.912, 16.163], [1.109, 5.239, 18.045], [2.85, 2.981, 23.892], [2.856, 9.664, 22.362], [8.108, 0.566, 21.888], [4.604, 5.816, 21.88], [6.239, 1.913, 20.009], [1.101, 1.828, 23.464], [2.857, 0.54, 23.829], [8.118, 4.117, 13.509], [6.353, 9.55, 16.51], [7.261, 1.333, 14.947], [2.642, 3.637, 18.395], [6.353, 4.413, 22.367], [8.099, 3.288, 22.073], [1.1, 7.078, 23.464], [9.627, 1.95, 19.705], [4.402, 2.466, 18.431], [8.1, 5.816, 21.884], [0.95, 0.936, 19.809], [5.874, 3.874, 16.427], [9.777, 1.076, 16.71], [1.098, 0.57, 21.884], [9.923, 4.644, 20.282], [6.36, 9.664, 22.362], [6.173, 8.901, 18.436], [6.318, 9.895, 20.237], [3.675, 4.806, 11.244], [4.525, 7.757, 18.166], [4.564, 10.322, 18.41], [4.432, 1.077, 19.86], [7.838, 0.204, 16.307], [10.156, 3.968, 16.25], [7.606, 1.773, 17.822], [9.855, 8.529, 18.585], [8.812, 6.383, 12.387], [6.123, 2.89, 14.213], [9.061, 9.482, 15.605], [2.671, 9.608, 16.4], [9.776, 2.89, 14.528], [8.155, 4.166, 18.398], [8.8, 6.53, 17.83], [8.137, 2.432, 11.613], [9.52, 1.461, 12.95], [3.712, 9.584, 14.705]]}, "structure_after_r2SCAN": {"cell_angstrom": [10.5, 10.5, 29.0], "elements": "O O Si O O O O Si O O O Si O O O Si O Si Si O O O O O O O Si O Si Si O O O Si O O Si O Si O Si O O O O Si O O Si O Si O O O O Si O O Si O O Si Si O O Si Si O Si Si O O O O Hf O O O O O O O O O Hf Hf O Hf Hf O O Hf O Hf O O O Hf O Hf Hf O O O O O O Hf Hf O O O Hf Hf O O Hf O Hf O O Hf O O O Hf O O O O Hf Hf O Hf O O O Hf O O O O Hf Hf O Hg O O Ta Ta O O Hg O Hg O O Hg O O Hg O Hg", "tags": "1000100110000110010010110010011010101111100110011111001110000100111100112212111222122212111221121121212122212211121212112222122111122211211121211111111111111111111", "positions_angstrom": [[6.476, 9.136, 9.756], [10.329, 9.98, 5.325], [3.38, 1.358, 6.028], [6.757, 5.049, 8.222], [0.812, 9.318, 9.771], [6.169, 8.656, 5.525], [4.841, 9.188, 7.707], [3.718, 8.625, 12.016], [6.805, 3.268, 10.29], [3.032, 5.545, 5.1], [8.821, 7.913, 5.401], [7.364, 7.682, 6.068], [7.902, 3.769, 6.253], [8.329, 7.233, 9.902], [2.866, 2.159, 10.11], [0.332, 0.782, 6.143], [10.494, 8.426, 7.433], [4.094, 2.079, 9.05], [10.331, 9.633, 8.522], [9.469, 2.91, 8.249], [9.308, 4.834, 10.382], [4.723, 3.605, 8.849], [5.343, 5.608, 10.412], [4.991, 0.774, 9.498], [10.488, 4.592, 6.545], [1.016, 7.548, 5.134], [10.147, 3.744, 9.502], [3.54, 8.05, 5.762], [9.413, 3.357, 6.688], [4.857, 6.201, 13.854], [1.489, 1.299, 12.215], [0.295, 0.471, 7.747], [0.21, 2.567, 10.444], [10.304, 8.426, 5.803], [4.191, 7.197, 12.727], [1.853, 0.997, 5.708], [0.68, 8.68, 11.258], [0.42, 2.816, 18.302], [7.882, 5.909, 13.751], [4.655, 4.66, 13.377], [1.694, 2.524, 11.164], [9.912, 2.078, 5.821], [6.963, 6.157, 5.765], [6.416, 6.552, 14.076], [0.91, 4.644, 9.018], [3.625, 4.202, 5.866], [1.872, 6.428, 7.265], [2.092, 8.522, 12.001], [7.756, 8.472, 9.091], [4.085, 8.915, 10.441], [5.984, 4.426, 9.517], [1.962, 3.943, 11.862], [3.558, 1.579, 7.635], [3.666, 2.724, 5.176], [0.518, 0.364, 14.428], [5.022, 9.646, 9.302], [4.204, 9.816, 12.999], [4.324, 0.111, 5.561], [2.386, 6.914, 5.782], [5.187, 4.408, 6.233], [7.48, 7.823, 7.668], [0.172, 0.63, 12.885], [4.714, 9.126, 6.106], [2.556, 3.998, 7.089], [10.278, 9.751, 12.121], [9.172, 6.38, 10.942], [3.93, 5.066, 16.399], [8.954, 6.502, 14.8], [6.7, 4.818, 6.61], [1.29, 4.928, 7.501], [0.072, 7.176, 11.168], [8.811, 9.708, 9.02], [5.673, 6.217, 23.853], [0.423, 8.971, 22.093], [8.909, 3.131, 17.827], [0.415, 6.243, 21.901], [0.112, 8.257, 16.824], [4.09, 6.291, 15.332], [9.151, 7.504, 20.196], [3.927, 8.973, 22.081], [3.926, 0.998, 21.896], [5.674, 0.967, 23.849], [2.102, 2.401, 20.147], [2.171, 6.218, 23.847], [9.176, 10.091, 22.39], [7.422, 2.254, 23.486], [2.237, 5.169, 20.144], [7.422, 7.503, 23.483], [9.702, 6.414, 16.602], [5.932, 7.524, 19.502], [2.231, 10.426, 20.233], [3.923, 2.256, 23.48], [3.922, 3.722, 22.09], [2.251, 9.344, 18.418], [5.561, 5.081, 20.141], [9.173, 8.656, 23.918], [2.487, 4.356, 16.448], [5.608, 3.722, 18.448], [5.671, 8.658, 23.905], [0.333, 6.455, 19.896], [3.923, 7.508, 23.474], [4.036, 5.448, 18.054], [5.671, 3.408, 23.914], [7.424, 10.166, 18.33], [0.419, 3.719, 22.09], [9.17, 6.214, 23.853], [7.429, 8.968, 22.093], [3.984, 6.609, 19.697], [9.168, 4.838, 22.383], [9.17, 3.406, 23.911], [0.516, 10.561, 18.255], [9.178, 10.464, 20.331], [7.355, 1.07, 19.819], [2.17, 4.839, 22.383], [1.903, 7.74, 19.662], [2.176, 8.657, 23.904], [7.586, 6.151, 19.68], [9.176, 0.965, 23.862], [-0.04, 10.244, 16.213], [0.548, 5.616, 18.072], [2.17, 3.407, 23.91], [2.176, 10.09, 22.379], [7.429, 0.992, 21.905], [3.924, 6.243, 21.898], [5.577, 2.281, 20.005], [0.421, 2.254, 23.482], [2.178, 0.966, 23.847], [7.818, 4.29, 13.705], [5.74, 9.876, 16.514], [6.777, 1.543, 14.906], [1.985, 4.014, 18.408], [5.673, 4.839, 22.384], [7.42, 3.714, 22.09], [0.42, 7.505, 23.482], [8.947, 2.323, 19.71], [3.726, 2.805, 18.435], [7.42, 6.242, 21.901], [0.298, 1.341, 19.826], [5.223, 4.079, 16.422], [9.192, 1.413, 16.701], [0.418, 0.996, 21.901], [9.267, 5.028, 20.288], [5.68, 10.091, 22.379], [5.511, 9.256, 18.449], [5.642, 10.274, 20.249], [3.583, 4.915, 11.148], [3.868, 8.092, 18.225], [3.897, 10.663, 18.424], [3.756, 1.43, 19.863], [7.283, 0.469, 16.321], [9.547, 4.318, 16.316], [6.97, 2.086, 17.801], [9.238, 8.906, 18.612], [8.349, 6.392, 12.291], [5.728, 3.121, 14.183], [8.541, 9.74, 15.68], [2.13, 9.884, 16.407], [9.547, 3.115, 14.607], [7.468, 4.494, 18.434], [8.249, 6.8, 17.806], [8.054, 2.595, 11.659], [9.424, 1.739, 12.951], [3.286, 9.815, 14.776]]}, "run_times": ["melt and quench of 2 cells with the learned potential PET-MAD, 64 runs (163 atoms): 2,090 to 4,747 s each on 4 vCPUs (AMD EPYC, Intel Xeon).", "r²SCAN relaxation, 121 runs (163 atoms): 178 to 1,068 s each on 16 vCPUs (AMD EPYC, Intel Xeon).", "HSE06 single point, 3 runs (163 atoms): 569 to 988 s each on 16 vCPUs (AMD EPYC, Intel Xeon)."]}